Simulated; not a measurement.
{"formula": "Nb3O2Cl5", "space_group": "Pnnm", "property": "Bader charges", "method": {"name": "r²SCAN, with Bader's analysis of the density", "program": "our DFT code", "known_error": "In our tests on over 100 crystals, our DFT code's and VASP's mean charges of an element differed by 0.01 e in the median, and by about 0.3 e at most, in perchlorates, where our DFT code's match a calculation with all the electrons."}, "notes": ["Sites are numbered by element in the order of the structure's list, and are given only where an element's atoms differ by 0.05 e or more.", "A Bader charge is not an oxidation state: in a salt it's usually smaller, and in an alloy it also counts how the atoms share the space.", "Our own script averages the atoms' charges, and gives any maximum of the density on a bond between two like atoms of a non-metal or metalloid to those atoms."], "structure": {"cell": {"a": 8.091, "b": 14.679, "c": 6.728}, "sites": [["Nb", "4g", 0.027, 0.136, 0], ["Nb", "8h", 0.2388, 0.2399, 0.2104], ["O", "8h", 0.0098, 0.7738, 0.2204], ["Cl", "4e", 0, 0, 0.2385], ["Cl", "4g", 0.2094, 0.3725, 0], ["Cl", "4g", 0.2277, 0.6305, 0], ["Cl", "4g", 0.2946, 0.8578, 0], ["Cl", "4g", 0.3273, 0.1123, 0]], "relaxed_in": "r²SCAN", "starting_structure": "a measured one from the Crystallography Open Database"}, "values": {"mean_charges_e": {"Nb": 1.83, "O": -1.2, "Cl": -0.62}, "charges_of_unlike_sites_e": {"Cl1": -0.67, "Cl2": -0.56, "Cl3": -0.63, "Cl4": -0.65, "Cl5": -0.6}, "mean_basin_volumes_Å3": {"Nb": 12.4, "O": 13.1, "Cl": 26.1}}, "ground_state": {"method": "r²SCAN", "program": "our DFT code", "energy_above_hull_meV_per_atom": 0, "magnetic_order": "none"}, "notes_on_the_results": {"notes": ["The basins leave out 3% of the cell, where the density is under 0.001 electrons per bohr³.", "The remaining notes are on the crystal's structure and ground state.", "At its size, the gap in r²SCAN is typically 20 to 40% too narrow, by our tests, and can be under half the real one."]}, "run_times": {"this_property": ["Our DFT code, r²SCAN single point with Bader charges (40 atoms, 48 k-points): 31 s on 16 vCPUs (AMD EPYC)."]}}